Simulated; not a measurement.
{"formula": "BaS", "space_group": "Fm-3m", "property": "the elastic constants, and the bulk, shear and Young's moduli", "method": {"name": "small strains, starting from the crystal as relaxed in BEEF-vdW", "program": "VASP 6.6.1", "run_in": "BEEF-vdW", "as_run": ["VASP strained the relaxed crystal, in BEEF-vdW."], "in_general": "The cell is strained slightly along each independent direction, its atoms are relaxed, and the elastic constants are read from the stresses, in the ground state's own method and magnetic order. The moduli are Hill's means for a dense polycrystal at 0 K. They say how a perfect crystal gives at first, and nothing of when it yields or breaks. Our DFT code, VASP or ABINIT gives the forces and stresses, and our own scripts fit the constants to them. Outside our DFT code they also relax the atoms, and they correct VASP's stress for its cutoff."}, "notes": ["VASP strained the relaxed crystal, in BEEF-vdW."], "values": {"bulk_modulus_in_GPa": 40, "shear_modulus_in_GPa": 24, "Young's_modulus_in_GPa": 60}, "structure": {"cell": {"a": 6.462}, "sites": [["Ba", "4a", 0, 0, 0], ["S", "4b", 0.5, 0.5, 0.5]], "relaxed_in": "BEEF-vdW", "starting_structure": "a measured one from the Crystallography Open Database"}, "notes_on_the_results": {"notes": ["Elastic constants in GPa (atoms relaxed under strains of about 1%): C₁₁ = 87.6, C₁₂ = 16.2, C₄₄ = 18.5.", "A polycrystal, by Hill's mean: bulk modulus 40.0 GPa, shear modulus 24.2 GPa, Young's modulus 60.4 GPa, Poisson's ratio 0.25."]}, "run_times": {"this_calculation": ["The learned potential PET-OMat, finite-difference Hessian to precondition DFT's relaxation, 2 runs (2 atoms): 1 s each on 4 vCPUs (AMD EPYC).", "VASP, BEEF-vdW relaxation in a fixed cell for the elastic constants, 2 runs (2 atoms, 7×7×7 k-mesh, 1 step): 52 to 54 s each on 16 vCPUs (AMD EPYC).", "Together these used 28 vCPU-minutes."]}}